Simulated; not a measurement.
{"formula": "BaIr2Al9", "space_group": "P6/mmm", "property": "Bader charges", "method": {"name": "r²SCAN, with Bader's analysis of the density", "program": "our DFT code", "known_error": "In our tests on over 100 crystals, our DFT code's and VASP's mean charges of an element differed by 0.01 e in the median, and by about 0.3 e at most, in perchlorates, where our DFT code's match a calculation with all the electrons."}, "notes": ["Sites are numbered by element in the order of the structure's list, and are given only where an element's atoms differ by 0.05 e or more.", "A Bader charge is not an oxidation state: in a salt it's usually smaller, and in an alloy it also counts how the atoms share the space.", "Our own script averages the atoms' charges, and gives any maximum of the density on a bond between two like atoms of a non-metal or metalloid to those atoms.", "Electrons between the atoms, as in an electride, count as an atom's unless the density has a maximum there.", "The values leave out spin–orbit coupling."], "structure": {"cell": {"a": 8.137, "c": 4.065}, "sites": [["Ba", "1a", 0, 0, 0], ["Ir", "2c", "1/3", "2/3", 0], ["Al", "3f", 0.5, 0, 0], ["Al", "6m", 0.2136, 0.4272, 0.5]], "relaxed_in": "r²SCAN", "starting_structure": "a calculated one from the Open Quantum Materials Database"}, "values": {"mean_charges_e": {"Ba": 1.22, "Ir": -5.78, "Al": 1.15}, "charges_of_unlike_sites_e": {"Al1": 1.81, "Al2": 0.82}, "mean_basin_volumes_Å3": {"Ba": 28.2, "Ir": 43.3, "Al": 13.1}}, "ground_state": {"method": "r²SCAN", "program": "our DFT code", "energy_above_hull_meV_per_atom": 0, "magnetic_order": "none"}, "run_times": {"this_property": ["Our DFT code, r²SCAN single point with Bader charges (12 atoms, 432 k-points): 37 s on 4 vCPUs (AMD EPYC)."]}}